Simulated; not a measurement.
{"formula": "SrMnRhO6", "space_group": "P312", "property": "band gap", "method": {"name": "HSE06, without phonons or spin–orbit coupling", "program": "dft", "known_error": "In our tests on 44 magnetic insulators of 3d metals, HSE06 missed the measured gap, mostly an edge of absorption, by 0.7 eV on average, and was usually too wide."}, "notes": ["The least direct gap is taken within one spin.", "HSE06's band edges were sought on its k-mesh, at points where the ground state's bands lie at or near their edges, and where its own levels pointed to a narrower gap. So a place that symmetry doesn't fix is usually taken from those bands, and is only rough.", "Coordinates of k are in the reciprocal axes of the conventional cell.", "The remaining notes are on the crystal's structure and ground state.", "r²SCAN can choose the wrong magnetic order, or give one to a crystal that really has none."], "caution": "Some of these results are doubtful; see the notes after them.", "structure": {"cell": {"a": 5.054, "c": 5.34}, "sites": [["Sr", "1a", 0, 0, 0], ["Mn", "1d", "1/3", "2/3", 0.5], ["Rh", "1f", "2/3", "1/3", 0.5], ["O", "6l", 0.0074, 0.3835, 0.6963]], "relaxed_in": "r²SCAN", "starting_structure": "a calculated one from the Alexandria database"}, "values": {"band_gap_eV": 0.98, "gap_type": "indirect", "valence_top_at": "near k = (0.67, −0.33, 0.03)", "conduction_bottom_at": "Γ", "least_direct_gap_eV": 1.4, "least_direct_gap_at": "M"}, "ground_state": {"method": "r²SCAN", "program": "dft", "energy_above_hull_meV_per_atom": 80, "band_gap_eV": 0.06, "magnetic_order": "ferrimagnetic"}, "notes_on_the_results": {"notes": ["Both edges belong to the spin of the positive moments.", "HSE06 can hold up moments and open a false gap in a compound of a 4d or 5d metal that is really a metal, as many ruthenates and molybdates are.", "The remaining notes are on the crystal's structure and ground state.", "The ground state leaves out spin–orbit coupling, which is strong on Rh, and can change or remove the moments, and with them the order and any gap."]}, "run_times": {"this_property": ["HSE06 single point with band energies (9 atoms, 4×4×4 k-mesh, bands at 4 k-points, spin-polarised): 44 s on 16 vCPUs (AMD EPYC).", "PBEsol+U single point, 7 runs (9 atoms, 3×3×3 k-mesh, spin-polarised): 5 to 10 s each on 4 vCPUs (AMD EPYC), summing to 53 s.", "PBEsol+U search for the lowest filling of the orbitals (9 atoms, 3×3×3 k-mesh, spin-polarised, light settings): 3 s on 4 vCPUs (AMD EPYC).", "HSE06 single point with band energies (9 atoms, 4×4×4 k-mesh, bands at 4 k-points, spin-polarised): 72 s on 16 vCPUs (AMD EPYC).", "Together these used 35 vCPU-minutes."]}}